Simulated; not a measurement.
{"formula": "Cu2ZnSiTe2S2", "space_group": "Fmm2", "property": "band gap under pressure", "method": {"name": "r²SCAN, from cells of slightly less and more volume with the shape and atoms relaxed, at 0 K", "program": "dft", "known_error": "In our tests of r²SCAN on nine mostly stiff crystals without moments, the gap's dE/d ln V was on average 1.0 eV from the measured one and its dE/dP 7 meV per GPa, though a soft crystal's error per GPa can be many times that."}, "notes": ["The slopes leave out spin–orbit coupling, which can change them.", "The remaining notes are on the crystal's structure and ground state.", "r²SCAN puts Cu's and Ag's filled d levels too high, so such a compound's gap is typically 0.6 to 1.1 eV too narrow, and can close."], "structure": {"cell": {"a": 7.853, "b": 8.047, "c": 11.154}, "sites": [["Cu", "8b", 0.25, 0.25, 0], ["Zn", "4a", 0, 0, 0.2111], ["Si", "4a", 0, 0, 0.7118], ["Te", "8c", 0, 0.2424, 0.852], ["S", "8d", 0.2293, 0, 0.5991]], "relaxed_in": "r²SCAN", "starting_structure": "a calculated one from the Open Quantum Materials Database"}, "values": {"gap_slope_with_pressure_meV_per_GPa": 15.4, "gap_slope_with_log_volume_eV": -1.02, "least_direct_gap_slope_with_log_volume_eV": -1.02, "hydrostatic_bulk_modulus_GPa": 66.6}, "ground_state": {"method": "r²SCAN", "program": "dft", "energy_above_hull_meV_per_atom": 81, "band_gap_eV": 0.42, "band_gap_with_spin_orbit_eV": 0.42, "magnetic_order": "none"}, "notes_on_the_results": {"notes": ["With 2% less and more volume (steps of 0.02 in ln V), and the shape and atoms relaxed, the pressure changes by +1.40 and −1.26 GPa, which is a bulk modulus of 66.6 GPa. Each 1% of volume changes a by 0.38%, b by 0.30% and c by 0.32%.", "The r²SCAN gap changes by +22 meV when squeezed and by −19 meV when stretched, so dE/d ln V is −1.02 eV and dE/dP is 15.4 meV per GPa.", "The gap stays direct, so the least direct gap has nearly the same slope."]}, "run_times": {"this_property": ["r²SCAN relaxation in a fixed cell, 8 runs (8 atoms, 245 k-points): from 11 s (3 steps) to 16 s (4 steps) on 16 vCPUs (AMD EPYC), summing to 1.7 min.", "r²SCAN single point with band energies, 3 runs (8 atoms, 128 k-points): from 16 s (bands at 33 k-points) to 19 s (bands at 51 k-points) on 4 vCPUs (AMD EPYC), summing to 53 s.", "Together these used 31 vCPU-minutes."]}}